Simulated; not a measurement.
{"formula": "Ca3MgO4", "space_group": "Cmmm", "property": "relaxed structure and formation energy", "method": {"name": "r²SCAN", "program": "dft", "known_error": "On oxides and halides in our tests, it missed measured formation enthalpies by 0.07 eV per atom and volumes by 1% on average. Its competing phases and elements may have used any of our builds. Put on one zero, their energies agreed within 0.13 meV per atom in nine of ten, but about one magnetic run in fifty ended in another state."}, "notes": ["A learned potential took the relaxation's first steps, and DFT finished it. No distortion of lower symmetry was looked for, except any that an order of spins or orbitals brings, so the crystal may be unstable against one.", "The hull is built from a list of measured and predicted phases of these elements, in the same method. Most of those were relaxed by a learned potential and then loosely by DFT, which in a few left the potential's cell as it was.", "A label such as Ca1 counts that element's sites, in the structure's order.", "The formation energy is relative to fcc Ca, hcp Mg and O₂ molecules.", "Our list of phases has no other structure of this formula, so none was compared.", "The gap in r²SCAN is typically 20 to 30% too narrow, by our tests."], "values": {"formation_energy_eV_per_atom": -3.072, "energy_above_hull_meV_per_atom": 85, "cohesive_energy_eV_per_atom": 5.49, "band_gap_eV": 4.47, "gap_is_direct": false, "least_direct_gap_eV": 4.55, "density_g_per_cm3": 3.41, "volume_Å3_per_atom": 12.71, "magnetic_order": "none", "dimensions_of_bonding": 3, "is_polar": false, "nearest_neighbours_Å": {"Mg–O": 2.26, "Ca–O": 2.33}, "neighbours": {"Ca1": "6 O at 2.40 Å [CaO₆ octahedron, angles 87 to 93°]", "Ca2": "6 O (2 at 2.33 and 4 at 2.34 Å) [CaO₆ octahedron, angles 87 to 93°]", "Mg": "6 O (2 at 2.26 and 4 at 2.27 Å) [MgO₆ octahedron, angles 87 to 93°]", "O1": "2 Mg at 2.27 Å and 4 Ca (2 at 2.33 and 2 at 2.40 Å)", "O2": "1 Mg at 2.26 Å and 5 Ca (4 at 2.34 and 1 at 2.40 Å)"}, "shortest_distances_of_other_pairs_Å": {"Ca–Ca": 3.3, "Ca–Mg": 3.3, "Mg–Mg": 3.3}, "lowest_mixture_of_other_formulas": [{"formula": "CaO", "space_group": "Fm-3m", "share_of_atoms": 0.75, "formation_energy_eV_per_atom": -3.219, "structure_is_from": "the Materials Project"}, {"formula": "MgO", "space_group": "Fm-3m", "share_of_atoms": 0.25, "formation_energy_eV_per_atom": -2.973, "structure_is_from": "the Materials Project"}], "energy_above_that_mixture_meV_per_atom": 85}, "structure": {"cell": {"a": 6.602, "b": 9.329, "c": 3.302}, "sites": [["Ca", "2a", 0, 0, 0], ["Ca", "4f", 0.25, 0.25, 0.5], ["Mg", "2b", 0.5, 0, 0], ["O", "4h", 0.2641, 0, 0.5], ["O", "4i", 0, 0.2577, 0]], "relaxed_in": "r²SCAN", "before_relaxation": {"source": "a calculated one from the Alexandria database", "space_group": "Cmmm", "cell": {"a": 6.663, "b": 9.423, "c": 3.333}, "sites": [["Ca", "2a", 0, 0, 0], ["Ca", "4f", 0.25, 0.25, 0.5], ["Mg", "2b", 0.5, 0, 0], ["O", "4h", 0.2638, 0, 0.5], ["O", "4i", 0, 0.2571, 0]]}}, "notes_on_the_results": {"notes": ["Through its 6 O, Ca1 shares edges with 10 Ca and 2 Mg, and corners with 6 Mg. Through its 6 O, Ca2 shares edges with 8 Ca and 4 Mg, and corners with 6 Ca (Ca–O–Ca 175 to 176°). Through its 6 O, Mg shares edges with 10 Ca and 2 Mg, and corners with 6 Ca.", "No moments survive from a start with parallel spins.", "The band gap is indirect, from Γ to the zone-boundary point k = (0, 1, 0.5). The least direct gap lies at Γ. Here k is in the reciprocal axes of the conventional cell."]}, "run_times": {"relaxation_and_ground_state": ["The learned potential PET-MAD, first guess at the structure, which DFT may not use (8 atoms): 22 s on 4 vCPUs (AMD EPYC).", "r²SCAN single point, 2 runs (8 atoms): 7 s (96 k-points, spin-polarised) and 10 s (384 k-points) on 4 vCPUs (Intel Xeon).", "r²SCAN relaxation (8 atoms, 96 k-points, 5 steps): 7 s on 4 vCPUs (Intel Xeon 6975P-C).", "r²SCAN single point with band energies, 2 runs (8 atoms, 96 k-points): 3 s (bands at 15 k-points) and 9 s (bands at 116 k-points) on 4 vCPUs.", "Together these used 3.9 vCPU-minutes."]}}